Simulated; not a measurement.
{"formula": "Sr2CoHfO6", "space_group": "P4/mmm", "property": "Bader charges", "method": {"name": "r²SCAN+U (U = 2.3 eV on Co), with Bader's analysis of the density", "program": "our DFT code", "known_error": "In our tests on over 100 crystals, our DFT code's and VASP's mean charges of an element differed by 0.01 e in the median, and by about 0.3 e at most, in perchlorates, where our DFT code's match a calculation with all the electrons."}, "notes": ["Sites are numbered by element in the order of the structure's list, and are given only where an element's atoms differ by 0.05 e or more.", "A Bader charge is not an oxidation state: in a salt it's usually smaller, and in an alloy it also counts how the atoms share the space.", "Our own script averages the atoms' charges, and gives any maximum of the density on a bond between two like atoms of a non-metal or metalloid to those atoms.", "Electrons between the atoms, as in an electride, count as an atom's unless the density has a maximum there.", "The values leave out spin–orbit coupling.", "The remaining notes are on the crystal's structure and ground state.", "r²SCAN+U can choose the wrong magnetic order, or give one to a crystal that really has none."], "caution": "The crystal's structure or ground state is in some doubt; see the notes after the results.", "values": {"mean_charges_e": {"Sr": 1.64, "Co": 1.77, "Hf": 2.68, "O": -1.29}, "charges_of_unlike_sites_e": {"O1": -1.42, "O2": -1.21, "O3": -1.23}, "mean_basin_volumes_Å3": {"Sr": 16.2, "Co": 7.1, "Hf": 9.4, "O": 13.0}}, "structure": {"cell": {"a": 4.053, "c": 7.739}, "sites": [["Sr", "2g", 0, 0, 0.2263], ["Co", "1c", 0.5, 0.5, 0], ["Hf", "1d", 0.5, 0.5, 0.5], ["O", "2e", 0, 0.5, 0.5], ["O", "2f", 0, 0.5, 0], ["O", "2h", 0.5, 0.5, 0.2326]], "relaxed_in": "r²SCAN+U (U = 2.3 eV on Co)", "starting_structure": "a calculated one from the Alexandria database"}, "ground_state": {"method": "r²SCAN+U", "program": "our DFT code", "energy_above_hull_meV_per_atom": 73, "magnetic_order": "ferromagnetic"}, "notes_on_the_results": {"notes": ["The remaining notes are on the crystal's structure and ground state.", "Another structure of this formula, one from the Materials Project in space group Fm-3m, lies 32 meV per atom below the crystal.", "The Co ions lie on a symmetry axis and, by a rough count from the net moment, may have their d level partly filled, and no run started from a Jahn–Teller distortion that alternates from ion to ion. So r²SCAN+U could have missed a gap that needs such a distortion, or an order of the orbitals or charges.", "The crystal comes out as a metal with its U, which suits insulators: a U favours moments, and an order of charges or orbitals that would open a gap can be missed."]}, "run_times": {"this_property": ["Our DFT code, r²SCAN+U single point with Bader charges (10 atoms, 784 k-points, spin-polarised): 24 s on 16 vCPUs (AMD EPYC)."]}}